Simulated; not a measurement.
{"subject": "A step of wet etching: the Si–Ge bond of Si(OSiH₃)₂(GeH₃)–GeH₃, attacked in water by F⁻, with 3 further water molecules", "context": "The cluster is a free molecule that stands for one site of SiGe under its native oxide, with no lattice to hold it. The etchant is met in ammonium fluoride and buffered HF. Clusters and etchants are crossed systematically, so this needn't be a workable etch, and one step's rate isn't a film's etch rate.", "cluster_smiles": "[SiH3]O[Si:1]([GeH3])(O[SiH3])[GeH3:2]", "etchant_smiles": "[F-:3]", "numbered_atoms": "1 is the centre, 2 leaves it, and 3 or an atom like it attacks. Protons on N, O, S and halogens are free to move, so the names are of the starting forms.", "total_charge": -1, "method": {"search": "A learned potential (OrbMol-v2), with a correction for the solvent that we fitted to DFT, searched at random for the complexes, intermediates and saddles, with protons passing directly or by way of the other molecules. It kept only paths on which the named etchant breaks the named bond, though a water may bind the centre too, and which leave the cluster's other bonds whole. So an attack by another of the molecules, on another bond or on a capping group may be faster. Most of that search ran on a quicker network that we taught to copy the potential, which then refined the lowest. All structures are closed shells, so no path by way of radicals, or of the solid's own electrons and holes, was searched.", "structures_and_vibrations": "B3LYP-D4 in PySCF, in a C-PCM continuum of water with SMD's radii (but at least 2 Å for metals), then converged the lowest candidates, followed each saddle downhill to both its ends by relaxations in short steps, and gave the vibrations, by differences of its forces. Its basis is def2-SVP on H to F, and def2-TZVP on heavier atoms without the main groups' f functions, with diffuse functions on N, chalcogens and halogens. Every structure, vibration and energy here is from DFT or beyond. ", "energies": "Final energies are single points by PySCF, in the def2-TZVPD basis with density fitting, in SMD's continuum of water at 25 °C, with SMD18's radii for Br and I and at least 2 Å for each metal. Elements past Kr have def2's scalar-relativistic core potentials, and there is no other relativity, no spin–orbit coupling and no counterpoise correction. The second continuum is C-PCM, with 1.2 times the van der Waals radii (1.32 Å for H, and at least 2.4 Å for metals) and no surface tensions. The values in a vacuum are on the same structures. There most ions with two or more negative charges don't bind their last electrons, which only the basis holds in. CCSD(T) is a composite estimate of its basis limit in a vacuum, with ωB97M-V's solvation energy added: Hartree–Fock in quadruple zeta, MP2's correlation extrapolated from triple and quadruple zeta (both by PySCF), and Psi4's DLPNO-CCSD(T) less its local MP2 in triple zeta, with its normal cut-offs, but for a tight one on pairs and looser ones on triples. The bases are jun-cc-pV(n+d)Z for H, B to F and Al to Cl, cc-pwCVnZ for the d block, and aug-cc-pwCVnZ less its highest diffuse shell for the heavier p block, with core potentials from Cu on. The d block's outer cores and the heavier p block's d shells are correlated, and other cores are frozen. On 14 small reactions of ours, the local approximation was 0.014 eV (0.6% of their mean size) from canonical CCSD(T) on average, and at most 0.04 eV (3%), and bound every complex a little too weakly.", "charges_and_bond_orders": "Charges, Wiberg's bond orders (both in intrinsic atomic orbitals) and frontier levels are ωB97M-V's in SMD. Atoms are numbered by their lines in that point's own structure, and angles are in degrees.", "free_energies": "A free energy adds to each method's energy the zero-point and thermal terms of a rigid rotor and harmonic oscillator, with Grimme's free-rotor entropy for soft modes, at 1 mol/L. Each state is the lowest arrangement that was found for it, with no symmetry number or entropy of conformers, so values are for one bond. Changes of conformer and of hydrogen bonds, the moves of protons away from an intermediate's centre or within the reactants' and products' complexes, and a metal's uptake of water are all taken to be fast.", "barriers_and_rates": "The barrier is the largest rise in free energy along the path, from the separate reactants, their complex, or any intermediate that is reached before that rise's top. B3LYP-D4, with estimated thermal terms, judges which minima off the path are so reached. But where such a minimum seemed deep enough to raise the barrier, and its way in lay within about 30 kJ/mol of that top, ωB97M-V at 25 °C settles it for all methods. Every method's barrier is along the path that is lowest by ωB97M-V, which needn't be its own lowest. Rates are Eyring's, with no tunnelling or recrossing. The continuum is that of pure water at 25 °C at every temperature, which is a rough stand-in for a hot or concentrated bath, and its own entropy is counted in the energy. Bringing molecules together costs a gas's entropy here, so a barrier from the separate reactants probably grows too fast with temperature, by roughly 15 kJ/mol in 100 K, and these rates give no reliable activation energy."}, "known_errors": "These calculations missed their check against measurements, in every method. On 31 measured rates of molecules in water, ωB97M-V's barriers are 13 kJ/mol (17%) off on average, which is over a hundredfold in rate. It orders 49 of 53 clearly different pairs of molecules' rates rightly, but its differences are about as far off as the measured ones are large. Against 19 etch rates of Si, Ge and their compounds, each taken as one site's barrier, it's 27 kJ/mol (30%) off, and orders only 16 of 21 clear pairs rightly, so it doesn't predict selectivities. Its 22 activation energies are 30 kJ/mol (51%) too low on average. No molecule tested an oxidation, fluoride's attack on Si, or any bond of Si or Ge but Si–O, and nothing tested HfO₂, ZrO₂, a low-k film or any III–V compound but AlN. For bonds of Ge, ωB97M-V rightly makes SiGe slower than Si in TMAH, but with a barrier 40 kJ/mol (46%) too high. That of Ge in H₂O₂ is 57 (83%) too high, which wrongly makes it slower than Si there, though it really etches far faster. In our own tests, three new searches in place of the one, with an earlier and less thorough way of following them up, moved 102 barriers by 4 kJ/mol (6%) on average, 13 of them by over 10, and by at most 26. Converging and vibrating the structures again in a triple-zeta basis on every atom moved 21 smaller cases' barriers by 1.2 kJ/mol (1.4%) on average, and by at most 4. The forces leave out the grid's response. Adding it, on a finer grid, moved 34 structures' free energies by 0.3 kJ/mol on average (0.4% of a typical barrier), and by at most 3.", "separate_reactants": {"about": "The zero of every level is the cluster alone at 1 mol/L, and the etchant together with its waters at 1 mol/L, each in the continuum.", "cluster": {"centre": "Si3", "centre's_charge": 1.13, "centre's_neighbours": [{"atoms": "Si3–Ge5", "group": "GeH₃, which leaves", "length_ang": 2.393, "bond_order": 0.92, "charge": 0.18}, {"atoms": "Si3–O2", "group": "O(Si)", "length_ang": 1.647, "bond_order": 0.73, "charge": -1.0, "hydrogen_bonds_accepted": 0, "angle_from_the_leaving_atom": 110}, {"atoms": "Si3–Ge4", "group": "GeH₃", "length_ang": 2.393, "bond_order": 0.92, "charge": 0.18, "angle_from_the_leaving_atom": 115}, {"atoms": "Si3–O6", "group": "O(Si)", "length_ang": 1.648, "bond_order": 0.73, "charge": -1.0, "hydrogen_bonds_accepted": 0, "angle_from_the_leaving_atom": 107}], "highest_filled_eV": -8.925, "lowest_empty_eV": 0.889}, "etchant_with_its_waters": {"molecules": "F⁻ + 3 H₂O", "highest_filled_eV": -11.043}}, "mechanism": "associative: the centre takes a new group, and the bond breaks afterwards", "lowest_path_found": [{"point": "saddle 1", "what": "Between the two ends of its descents, Si3–F8 forms.", "unstable_mode_per_cm": "58i", "that_mode_mostly_changes": ["Si3–F8"], "free_energy_at_25_C_kJ_per_mol": {"ωB97M-V": 31.5, "PBE0-D3(BJ)": 42.8, "r²SCAN-D4": 32.5, "LC-ωPBE-D3(BJ)": 43.6, "ωB97M-V in C-PCM": 28.2}, "energy_without_thermal_terms_by_ωB97M-V_kJ_per_mol": -45.8, "centre": "Si3", "centre's_charge": 1.15, "centre's_neighbours": [{"atoms": "Si3–Ge7", "group": "GeH₃, which leaves", "length_ang": 2.387, "bond_order": 0.91, "charge": 0.18}, {"atoms": "Si3–O2", "group": "O(Si)", "length_ang": 1.668, "bond_order": 0.7, "charge": -1.0, "hydrogen_bonds_accepted": 0, "angle_from_the_leaving_atom": 118}, {"atoms": "Si3–Ge4", "group": "GeH₃", "length_ang": 2.393, "bond_order": 0.9, "charge": 0.16, "angle_from_the_leaving_atom": 122}, {"atoms": "Si3–O5", "group": "O(Si)", "length_ang": 1.71, "bond_order": 0.61, "charge": -1.03, "hydrogen_bonds_accepted": 0, "angle_from_the_leaving_atom": 98}, {"atoms": "Si3–F8", "group": "F", "length_ang": 2.176, "bond_order": 0.2, "charge": -0.65, "hydrogen_bonds_accepted": 2, "angle_from_the_leaving_atom": 80}]}, {"point": "intermediate 1", "what": "an adduct", "molecules": "Ge₂Si₃H₁₂O₂F⁻ + 3 H₂O", "free_energy_at_25_C_kJ_per_mol": {"ωB97M-V": 23.4, "PBE0-D3(BJ)": 36.4, "r²SCAN-D4": 25.1, "LC-ωPBE-D3(BJ)": 35.5, "ωB97M-V in C-PCM": 16.6}, "energy_without_thermal_terms_by_ωB97M-V_kJ_per_mol": -57.4, "centre": "Si3", "centre's_charge": 1.19, "centre's_neighbours": [{"atoms": "Si3–Ge7", "group": "GeH₃, which leaves", "length_ang": 2.407, "bond_order": 0.89, "charge": 0.14}, {"atoms": "Si3–O2", "group": "O(Si)", "length_ang": 1.683, "bond_order": 0.68, "charge": -1.0, "hydrogen_bonds_accepted": 0, "angle_from_the_leaving_atom": 114}, {"atoms": "Si3–Ge4", "group": "GeH₃", "length_ang": 2.408, "bond_order": 0.89, "charge": 0.14, "angle_from_the_leaving_atom": 133}, {"atoms": "Si3–O5", "group": "O(Si)", "length_ang": 1.789, "bond_order": 0.5, "charge": -1.02, "hydrogen_bonds_accepted": 1, "angle_from_the_leaving_atom": 91}, {"atoms": "Si3–F8", "group": "F", "length_ang": 1.826, "bond_order": 0.39, "charge": -0.64, "hydrogen_bonds_accepted": 1, "angle_from_the_leaving_atom": 88}]}, {"point": "saddle 2", "what": "Between the two ends of its descents, Si3–Ge7 breaks.", "unstable_mode_per_cm": "69i", "that_mode_mostly_changes": ["Si3–Ge7"], "free_energy_at_25_C_kJ_per_mol": {"ωB97M-V": 37.5, "PBE0-D3(BJ)": 47.6, "r²SCAN-D4": 39.1, "LC-ωPBE-D3(BJ)": 62.1, "ωB97M-V in C-PCM": 31.1}, "energy_without_thermal_terms_by_ωB97M-V_kJ_per_mol": -40.5, "centre": "Si3", "centre's_charge": 1.47, "centre's_neighbours": [{"atoms": "Si3–Ge7", "group": "GeH₃, which leaves", "length_ang": 3.026, "bond_order": 0.3, "charge": -0.27}, {"atoms": "Si3–O2", "group": "O(Si)", "length_ang": 1.646, "bond_order": 0.72, "charge": -0.99, "hydrogen_bonds_accepted": 1, "angle_from_the_leaving_atom": 89}, {"atoms": "Si3–Ge4", "group": "GeH₃", "length_ang": 2.372, "bond_order": 0.91, "charge": 0.17, "angle_from_the_leaving_atom": 81}, {"atoms": "Si3–O5", "group": "O(Si)", "length_ang": 1.66, "bond_order": 0.68, "charge": -0.99, "hydrogen_bonds_accepted": 1, "angle_from_the_leaving_atom": 79}, {"atoms": "Si3–F8", "group": "F", "length_ang": 1.674, "bond_order": 0.53, "charge": -0.62, "hydrogen_bonds_accepted": 0, "angle_from_the_leaving_atom": 174}]}, {"point": "intermediate 2", "what": "an intermediate with the bond broken and a new group on the centre", "molecules": "GeSi₃H₉O₂F + GeH₃⁻ + 3 H₂O", "free_energy_at_25_C_kJ_per_mol": {"ωB97M-V": 13.4, "PBE0-D3(BJ)": 28.4, "r²SCAN-D4": 20.6, "LC-ωPBE-D3(BJ)": 41.2, "ωB97M-V in C-PCM": 13.8}, "energy_without_thermal_terms_by_ωB97M-V_kJ_per_mol": -54.9, "centre": "Si3", "centre's_charge": 1.59, "centre's_neighbours": [{"atoms": "Si3–Ge7", "group": "GeH₃, which leaves", "length_ang": 4.076, "bond_order": 0, "charge": -0.39}, {"atoms": "Si3–O2", "group": "O(Si)", "length_ang": 1.636, "bond_order": 0.73, "charge": -1.0, "hydrogen_bonds_accepted": 1, "angle_from_the_leaving_atom": 63}, {"atoms": "Si3–Ge4", "group": "GeH₃", "length_ang": 2.379, "bond_order": 0.91, "charge": 0.17, "angle_from_the_leaving_atom": 75}, {"atoms": "Si3–O5", "group": "O(Si)", "length_ang": 1.62, "bond_order": 0.76, "charge": -1.0, "hydrogen_bonds_accepted": 0, "angle_from_the_leaving_atom": 86}, {"atoms": "Si3–F8", "group": "F", "length_ang": 1.627, "bond_order": 0.61, "charge": -0.59, "hydrogen_bonds_accepted": 0, "angle_from_the_leaving_atom": 167}]}, {"point": "saddle 3", "what": "Between the two ends of its descents, Si3–O10 forms.", "unstable_mode_per_cm": "89i", "that_mode_mostly_changes": ["Si3–O10"], "free_energy_at_25_C_kJ_per_mol": {"ωB97M-V": 33.1, "PBE0-D3(BJ)": 51.7, "r²SCAN-D4": 36.4, "LC-ωPBE-D3(BJ)": 66.6, "ωB97M-V in C-PCM": 24.1}, "energy_without_thermal_terms_by_ωB97M-V_kJ_per_mol": -39.4, "note": "By ωB97M-V, with the thermal terms, it lies under a neighbouring minimum, and so is no barrier from that side.", "centre": "Si3", "centre's_charge": 1.56, "centre's_neighbours": [{"atoms": "Si3–Ge7", "group": "GeH₃, which leaves", "length_ang": 4.751, "bond_order": 0, "charge": -0.41}, {"atoms": "Si3–O2", "group": "O(Si)", "length_ang": 1.633, "bond_order": 0.74, "charge": -1.0, "hydrogen_bonds_accepted": 0, "angle_from_the_leaving_atom": 111}, {"atoms": "Si3–Ge4", "group": "GeH₃", "length_ang": 2.371, "bond_order": 0.91, "charge": 0.19, "angle_from_the_leaving_atom": 86}, {"atoms": "Si3–O5", "group": "O(Si)", "length_ang": 1.653, "bond_order": 0.69, "charge": -1.0, "hydrogen_bonds_accepted": 1, "angle_from_the_leaving_atom": 48}, {"atoms": "Si3–F8", "group": "F", "length_ang": 1.673, "bond_order": 0.54, "charge": -0.62, "hydrogen_bonds_accepted": 0, "angle_from_the_leaving_atom": 140}, {"atoms": "Si3–O10", "group": "OH₂", "length_ang": 2.319, "bond_order": 0.2, "charge": -0.75, "hydrogen_bonds_accepted": 0, "angle_from_the_leaving_atom": 42}]}, {"point": "intermediate 3", "what": "an intermediate with the bond broken and a new group on the centre", "molecules": "GeSi₃H₁₁O₃F + GeH₃⁻ + 2 H₂O", "free_energy_at_25_C_kJ_per_mol": {"ωB97M-V": 33.2, "PBE0-D3(BJ)": 49.3, "r²SCAN-D4": 31.6, "LC-ωPBE-D3(BJ)": 63.3, "ωB97M-V in C-PCM": 24.3}, "energy_without_thermal_terms_by_ωB97M-V_kJ_per_mol": -46.2, "centre": "Si3", "centre's_charge": 1.56, "centre's_neighbours": [{"atoms": "Si3–Ge7", "group": "GeH₃, which leaves", "length_ang": 4.382, "bond_order": 0, "charge": -0.38}, {"atoms": "Si3–O2", "group": "O(Si)", "length_ang": 1.655, "bond_order": 0.71, "charge": -1.01, "hydrogen_bonds_accepted": 0, "angle_from_the_leaving_atom": 124}, {"atoms": "Si3–Ge4", "group": "GeH₃", "length_ang": 2.387, "bond_order": 0.88, "charge": 0.15, "angle_from_the_leaving_atom": 83}, {"atoms": "Si3–O5", "group": "O(Si)", "length_ang": 1.673, "bond_order": 0.67, "charge": -0.99, "hydrogen_bonds_accepted": 1, "angle_from_the_leaving_atom": 55}, {"atoms": "Si3–F8", "group": "F", "length_ang": 1.723, "bond_order": 0.48, "charge": -0.63, "hydrogen_bonds_accepted": 0, "angle_from_the_leaving_atom": 138}, {"atoms": "Si3–O10", "group": "OH₂", "length_ang": 1.949, "bond_order": 0.37, "charge": -0.71, "hydrogen_bonds_accepted": 0, "angle_from_the_leaving_atom": 44}]}, {"point": "saddle 4", "what": "Between the two ends of its descents, H26 moves from O10 to Ge7.", "unstable_mode_per_cm": "1119i", "that_mode_mostly_changes": ["O10–H26", "Ge7–H26"], "free_energy_at_25_C_kJ_per_mol": {"ωB97M-V": 32.5, "PBE0-D3(BJ)": 44.5, "r²SCAN-D4": 20.5, "LC-ωPBE-D3(BJ)": 56.0, "ωB97M-V in C-PCM": 23.5}, "energy_without_thermal_terms_by_ωB97M-V_kJ_per_mol": -35.1, "note": "By ωB97M-V, with the thermal terms, it lies under a neighbouring minimum, and so is no barrier from that side.", "centre": "Si3", "centre's_charge": 1.56, "centre's_neighbours": [{"atoms": "Si3–Ge7", "group": "GeH₃, which leaves", "length_ang": 4.19, "bond_order": 0, "charge": -0.15}, {"atoms": "Si3–O2", "group": "O(Si)", "length_ang": 1.688, "bond_order": 0.66, "charge": -0.99, "hydrogen_bonds_accepted": 1, "angle_from_the_leaving_atom": 68}, {"atoms": "Si3–Ge4", "group": "GeH₃", "length_ang": 2.397, "bond_order": 0.87, "charge": 0.13, "angle_from_the_leaving_atom": 135}, {"atoms": "Si3–O5", "group": "O(Si)", "length_ang": 1.667, "bond_order": 0.69, "charge": -1.01, "hydrogen_bonds_accepted": 0, "angle_from_the_leaving_atom": 70}, {"atoms": "Si3–F8", "group": "F", "length_ang": 1.771, "bond_order": 0.43, "charge": -0.63, "hydrogen_bonds_accepted": 0, "angle_from_the_leaving_atom": 139}, {"atoms": "Si3–O10", "group": "OH₂", "length_ang": 1.811, "bond_order": 0.49, "charge": -0.78, "hydrogen_bonds_accepted": 0, "angle_from_the_leaving_atom": 42}], "other_changing_bonds": [{"atoms": "Ge7–H26", "length_ang": 1.879, "bond_order": 0.52}, {"atoms": "O10–H26", "length_ang": 1.225, "bond_order": 0.41}], "other_imaginary_modes_counted_as_real_per_cm": ["26i"]}, {"point": "the products' complex", "molecules": "GeSi₃H₁₀O₃F⁻ + GeH₄ + 2 H₂O", "free_energy_at_25_C_kJ_per_mol": {"ωB97M-V": -73.8, "PBE0-D3(BJ)": -45.8, "r²SCAN-D4": -66.5, "LC-ωPBE-D3(BJ)": -57.2, "ωB97M-V in C-PCM": -82.0}, "energy_without_thermal_terms_by_ωB97M-V_kJ_per_mol": -147.4, "centre": "Si3", "centre's_charge": 1.58, "centre's_neighbours": [{"atoms": "Si3–Ge7", "group": "GeH₄, which leaves", "length_ang": 4.284, "bond_order": 0, "charge": 0.38}, {"atoms": "Si3–O2", "group": "O(Si)", "length_ang": 1.754, "bond_order": 0.54, "charge": -1.02, "hydrogen_bonds_accepted": 1}, {"atoms": "Si3–Ge4", "group": "GeH₃", "length_ang": 2.397, "bond_order": 0.85, "charge": 0.1}, {"atoms": "Si3–O5", "group": "O(Si)", "length_ang": 1.68, "bond_order": 0.66, "charge": -1.0, "hydrogen_bonds_accepted": 0}, {"atoms": "Si3–F8", "group": "F", "length_ang": 1.789, "bond_order": 0.43, "charge": -0.66, "hydrogen_bonds_accepted": 0}, {"atoms": "Si3–O10", "group": "OH", "length_ang": 1.696, "bond_order": 0.68, "charge": -0.87, "hydrogen_bonds_accepted": 1}]}], "barrier": {"at_25_C_kJ_per_mol": {"ωB97M-V": 37.5, "PBE0-D3(BJ)": 51.7, "r²SCAN-D4": 39.1, "LC-ωPBE-D3(BJ)": 66.6, "ωB97M-V in C-PCM": 31.1}, "range_over_the_methods_kJ_per_mol": 35.5, "that_range_as_percent_of_ωB97M-V's_barrier": 95, "by_ωB97M-V_it_runs": "from the separate reactants to saddle 2", "its_parts_by_ωB97M-V_kJ_per_mol": {"energy_in_a_vacuum": -123.8, "the_continuum": 83.3, "zero_point_energy": 12.1, "thermal_enthalpy": -4.8, "minus_T_times_entropy": 70.8}, "the_same_rise_by_the_structures'_B3LYP-D4_kJ_per_mol": 65.8}, "rates": [{"celsius": 25, "barrier_by_ωB97M-V_kJ_per_mol": 37.5, "log10_of_the_rate_per_second_with_1_mol_per_L_of_etchant": {"ωB97M-V": 6.2, "PBE0-D3(BJ)": 3.7, "r²SCAN-D4": 6.0, "LC-ωPBE-D3(BJ)": 1.1, "ωB97M-V in C-PCM": 7.3}, "log10_of_the_dilute_rate_constant_from_the_separate_reactants_by_ωB97M-V_L_per_mol_s": 6.2}, {"celsius": 80, "barrier_by_ωB97M-V_kJ_per_mol": 49.5, "log10_of_the_rate_per_second_with_1_mol_per_L_of_etchant": {"ωB97M-V": 5.5, "PBE0-D3(BJ)": 3.5, "r²SCAN-D4": 5.3, "LC-ωPBE-D3(BJ)": 1.3, "ωB97M-V in C-PCM": 6.5}}], "no_reactants'_complex": "By ωB97M-V at 25 °C, the lowest that was found lies above both the separate reactants and a saddle or held point that leads on from it, so it's left out, and the path starts from the separate reactants.", "another_path": {"mechanism": "associative: the centre takes a new group, and the bond breaks afterwards", "points": ["saddle 1", "intermediate 1", "saddle 2", "intermediate 2", {"point": "saddle 5", "what": "Between the two ends of its descents, H29 moves from O11 to Ge7.", "unstable_mode_per_cm": "1290i", "that_mode_mostly_changes": ["O11–H29", "Ge7–H29"], "free_energy_at_25_C_kJ_per_mol": {"ωB97M-V": 52.8, "PBE0-D3(BJ)": 59.9, "r²SCAN-D4": 42.5, "LC-ωPBE-D3(BJ)": 68.3, "ωB97M-V in C-PCM": 50.2}, "energy_without_thermal_terms_by_ωB97M-V_kJ_per_mol": 1.9, "centre": "Si3", "centre's_charge": 1.6, "centre's_neighbours": [{"atoms": "Si3–Ge7", "group": "GeH₄, which leaves", "length_ang": 3.959, "bond_order": 0, "charge": -0.02}, {"atoms": "Si3–O2", "group": "O(Si)", "length_ang": 1.627, "bond_order": 0.74, "charge": -1.0, "hydrogen_bonds_accepted": 1, "angle_from_the_leaving_atom": 75}, {"atoms": "Si3–Ge4", "group": "GeH₃", "length_ang": 2.382, "bond_order": 0.9, "charge": 0.17, "angle_from_the_leaving_atom": 83}, {"atoms": "Si3–O5", "group": "O(Si)", "length_ang": 1.615, "bond_order": 0.76, "charge": -1.0, "hydrogen_bonds_accepted": 0, "angle_from_the_leaving_atom": 63}, {"atoms": "Si3–F8", "group": "F", "length_ang": 1.626, "bond_order": 0.61, "charge": -0.59, "hydrogen_bonds_accepted": 0, "angle_from_the_leaving_atom": 167}], "other_changing_bonds": [{"atoms": "Ge7–H29", "length_ang": 1.752, "bond_order": 0.67}, {"atoms": "O11–H29", "length_ang": 1.371, "bond_order": 0.29}]}, "the products' complex"], "barrier_at_25_C_kJ_per_mol": {"ωB97M-V": 52.8, "PBE0-D3(BJ)": 59.9, "r²SCAN-D4": 42.5, "LC-ωPBE-D3(BJ)": 68.3, "ωB97M-V in C-PCM": 50.2}}, "net_reaction": {"about": "That bond's reaction with the neutral reagent, between separate molecules in the continuum with no explicit water, each at 1 mol/L but for water, which is pure. Against eight measured equilibria, ωB97M-V's net reactions are 28 kJ/mol (109%) too favourable for the four in which HF replaces a borate's OH, and 6 (47%) off on average for the rest. Against the NBS tables (Wagman et al., J. Phys. Chem. Ref. Data 11, Suppl. 2, 1982), ωB97M-V in SMD hydrates a lone HF 14 kJ/mol (43%) too weakly, and a water 4 kJ/mol (16%) too strongly, which by itself makes the side with HF too high.", "smiles": "F + [SiH3]O[Si]([GeH3])([GeH3])O[SiH3] >> F[Si]([GeH3])(O[SiH3])O[SiH3] + [GeH4]", "free_energy_at_25_C_kJ_per_mol": {"ωB97M-V": -145.7, "PBE0-D3(BJ)": -126.3, "r²SCAN-D4": -143.9, "LC-ωPBE-D3(BJ)": -134.3, "CCSD(T)": -140.7, "ωB97M-V in C-PCM": -146.0}, "energy_without_thermal_terms_by_ωB97M-V_kJ_per_mol": -137.6}, "starts_in_the_search": 9122, "series": ["Si–GeH₃, with GeH₃ or OSiH₃ on the centre, in which what changes is the number of OSiH₃ groups on the centre", "Si(OSiH₃)₂(GeH₃)–GeH₃ with each etchant"], "structures_ang": {"the separate cluster": ["Si -0.542 -0.735 2.701", "O -0.265 -0.852 1.081", "Si 0.354 -0.154 -0.276", "Ge 0.014 -1.708 -2.064", "Ge 2.636 0.463 0.093", "O -0.474 1.237 -0.580", "Si -1.957 1.909 -0.843", "H -0.827 -2.094 3.216", "H 0.654 -0.180 3.380", "H -1.705 0.151 2.946", "H -1.479 -2.077 -2.194", "H 0.810 -3.005 -1.810", "H 0.483 -1.113 -3.408", "H 2.746 1.487 1.244", "H 3.237 1.099 -1.177", "H 3.487 -0.770 0.461", "H -2.732 1.923 0.420", "H -1.749 3.294 -1.323", "H -2.692 1.125 -1.865"], "saddle 1": ["Si -0.240 -2.208 -1.725", "O 0.210 -1.933 -0.166", "Si 0.112 -0.678 0.927", "Ge -2.119 -0.062 1.536", "O 0.514 -1.569 2.331", "Si 0.459 -3.152 2.747", "Ge 1.917 0.883 0.985", "F -0.331 0.498 -0.850", "O -1.436 2.878 -0.563", "O 1.344 1.387 -2.704", "O 0.300 3.985 -2.469", "H -1.649 -1.824 -1.976", "H 0.652 -1.535 -2.696", "H -0.117 -3.674 -1.929", "H -2.720 -1.092 2.529", "H -2.153 1.303 2.264", "H -3.102 0.043 0.348", "H 0.655 -3.250 4.215", "H 1.531 -3.932 2.075", "H -0.850 -3.766 2.400", "H 1.444 2.349 0.874", "H 2.892 0.642 -0.194", "H 2.763 0.781 2.280", "H -1.061 1.965 -0.655", "H -2.367 2.792 -0.815", "H 0.739 1.008 -2.016", "H 2.227 1.302 -2.314", "H 0.763 3.134 -2.635", "H -0.378 3.726 -1.805"], "saddle 2": ["Si 1.897 1.538 0.729", "O 0.831 0.338 1.145", "Si 0.354 -1.126 0.564", "Ge 1.943 -2.822 0.092", "O -1.112 -1.056 -0.212", "Si -2.416 -2.079 -0.311", "Ge 1.220 -0.230 -2.194", "F -0.222 -1.731 2.015", "O -1.765 1.570 -1.106", "O -1.128 1.447 3.005", "O -1.636 3.318 1.000", "H 1.368 2.384 -0.362", "H 2.051 2.363 1.951", "H 3.213 0.975 0.353", "H 1.603 -3.500 -1.249", "H 2.025 -3.926 1.180", "H 3.335 -2.172 -0.035", "H -1.948 -3.483 -0.240", "H -3.361 -1.808 0.797", "H -3.078 -1.823 -1.609", "H 2.616 0.046 -2.911", "H 0.676 -1.310 -3.228", "H 0.447 1.021 -2.816", "H -1.079 1.711 -1.782", "H -1.551 0.679 -0.761", "H -0.441 0.926 2.551", "H -1.342 2.148 2.347", "H -1.647 2.724 0.208", "H -0.854 3.877 0.882"], "saddle 3": ["Si -3.530 0.134 0.681", "O -2.157 -0.404 -0.053", "Si -0.817 -1.288 0.251", "Ge -0.137 -3.045 -1.189", "O 0.328 -0.427 1.075", "Si 1.525 -0.792 2.165", "Ge 3.111 0.988 -1.151", "F -1.390 -2.203 1.529", "O 0.259 2.428 0.775", "O -0.070 -0.106 -1.599", "O -1.153 2.452 -1.586", "H -4.533 -0.955 0.750", "H -4.061 1.251 -0.133", "H -3.228 0.615 2.051", "H 1.332 -2.841 -1.608", "H -0.260 -4.424 -0.504", "H -1.006 -3.063 -2.461", "H 2.353 0.420 2.328", "H 0.926 -1.173 3.466", "H 2.340 -1.916 1.649", "H 4.173 0.377 -0.117", "H 2.872 2.320 -0.273", "H 4.228 1.675 -2.073", "H 0.188 1.460 0.903", "H 1.167 2.538 0.434", "H 0.898 0.124 -1.542", "H -0.528 0.768 -1.648", "H -0.727 2.573 -0.702", "H -2.106 2.511 -1.419"], "saddle 4": ["Si 0.709 -0.665 2.589", "O 0.215 -0.046 1.131", "Si -0.819 -0.720 -0.021", "Ge -3.158 -0.196 -0.007", "O -0.109 -1.818 -1.055", "Si 0.178 -3.436 -1.004", "Ge 2.584 0.976 -1.783", "F -1.219 -2.020 1.113", "O 0.968 2.654 1.073", "O -0.441 0.577 -1.227", "O -1.187 3.113 -0.550", "H 1.352 -1.990 2.433", "H -0.408 -0.753 3.559", "H 1.715 0.291 3.111", "H -3.997 -1.415 -0.466", "H -3.646 0.134 1.426", "H -3.585 0.992 -0.903", "H 0.883 -3.786 -2.261", "H 1.042 -3.806 0.143", "H -1.084 -4.214 -0.937", "H 3.543 -0.201 -1.347", "H 3.238 2.148 -0.938", "H 3.211 1.311 -3.193", "H 0.747 1.695 1.049", "H 1.749 2.728 0.499", "H 0.742 0.732 -1.504", "H -0.786 1.484 -1.017", "H -0.442 3.118 0.099", "H -1.993 3.111 -0.011"], "the products' complex": ["Si -2.023 -0.732 1.053", "O -0.401 -0.682 0.827", "Si 0.616 0.616 0.227", "Ge 2.162 -0.896 -0.806", "O -0.663 1.313 -0.610", "Si -0.849 2.719 -1.440", "Ge -1.170 -0.868 -3.373", "F 1.692 1.917 -0.364", "O 1.330 -0.258 4.067", "O 0.868 1.190 1.804", "O 1.001 -2.509 2.395", "H -2.319 -1.916 1.902", "H -2.536 0.475 1.754", "H -2.773 -0.885 -0.218", "H 2.479 -0.504 -2.272", "H 1.735 -2.385 -0.847", "H 3.537 -0.874 -0.083", "H 0.006 2.777 -2.650", "H -2.269 2.781 -1.867", "H -0.565 3.902 -0.589", "H -2.435 -0.063 -3.033", "H -0.793 -1.771 -2.190", "H -0.014 0.097 -3.679", "H 0.573 -0.132 4.658", "H 0.499 -1.963 1.749", "H 1.123 0.286 3.267", "H 1.451 1.963 1.824", "H -1.443 -1.740 -4.614", "H 1.180 -1.860 3.108"], "saddle 5": ["Si 0.180 -1.337 2.310", "O -0.299 0.151 1.757", "Si -1.431 1.075 1.042", "Ge -3.520 -0.001 0.650", "O -0.790 1.737 -0.283", "Si -0.723 2.568 -1.704", "Ge -0.160 -1.403 -1.772", "F -1.670 2.303 2.079", "O 2.386 1.535 1.135", "O 3.935 -2.110 -0.057", "O 2.544 -0.051 -0.993", "H 1.245 -1.862 1.430", "H 0.704 -1.154 3.682", "H -0.977 -2.259 2.327", "H -4.648 0.818 1.305", "H -3.772 -0.085 -0.864", "H -3.514 -1.417 1.249", "H 0.495 2.158 -2.434", "H -1.929 2.271 -2.510", "H -0.668 4.018 -1.405", "H -1.124 -1.695 -0.566", "H -0.116 -2.811 -2.465", "H -1.122 -0.617 -2.731", "H 1.521 1.298 1.504", "H 2.453 0.968 0.309", "H 3.340 -2.485 0.609", "H 3.427 -1.328 -0.432", "H 2.873 0.352 -1.811", "H 1.360 -0.634 -1.363"]}, "run_times": ["search by a learned potential (OrbMol-v2) plus a model of solvation (29 atoms): 1,057 s on 32 vCPUs (AMD EPYC).", "convergence of saddles, with the descents to their ends, by B3LYP-D4 in C-PCM water, in PySCF, 5 runs (29 atoms): 715 to 2,029 s each on 16 vCPUs (AMD EPYC, Intel Xeon).", "relaxation of the lowest candidates by B3LYP-D4 in C-PCM water, in PySCF, 7 runs (29 atoms): 55 to 802 s each on 16 vCPUs (AMD EPYC, Intel Xeon).", "vibrations by B3LYP-D4 in C-PCM water, in PySCF, 10 runs (29 atoms): 684 to 1,118 s each on 32 vCPUs (AMD EPYC, Intel Xeon).", "def2-TZVPD single points in PySCF, in four functionals in SMD water, and in ωB97M-V also in C-PCM and a vacuum, 11 runs (29 atoms): 506 to 776 s each on 8 vCPUs (AMD EPYC, Intel Xeon).", "search by a learned potential (OrbMol-v2) plus a model of solvation, 3 runs (10 to 19 atoms): 123 to 228 s each on 16 vCPUs (AMD EPYC, Intel Xeon).", "relaxation of the lowest candidates by B3LYP-D4 in C-PCM water, in PySCF, 2 runs (16 to 19 atoms): 279 to 553 s each on 8 vCPUs (AMD EPYC).", "vibrations by B3LYP-D4 in C-PCM water, in PySCF, 2 runs (16 to 19 atoms): 167 to 465 s each on 16 vCPUs (AMD EPYC).", "relaxation of the lowest candidates by B3LYP-D4 in C-PCM water, in PySCF, 3 runs (2 to 10 atoms): 12 to 149 s each on 4 vCPUs (AMD EPYC, Intel Xeon).", "vibrations by B3LYP-D4 in C-PCM water, in PySCF, 3 runs (2 to 10 atoms): 7 to 75 s each on 4 vCPUs (AMD EPYC, Intel Xeon).", "search by a learned potential (OrbMol-v2) plus a model of solvation, 2 runs (2 to 5 atoms): 11 to 15 s each on 4 vCPUs (AMD EPYC).", "def2-TZVPD single points in PySCF, in four functionals in SMD water, and in ωB97M-V also in C-PCM and a vacuum, 5 runs (2 to 19 atoms): 11 to 429 s each on 4 vCPUs (AMD EPYC, Intel Xeon)."]}